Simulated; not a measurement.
{"series": "Wet etching by H₂SO₅, as an oxidant, with 3 further water molecules: SiH–SiH₃, with SiH₃ or OSiH₃ on the centre", "what_changes": "the number of OSiH₃ groups on the centre", "about": "These values are gathered from the members' own records, and the series may have further members that aren't given here. A pair of members is compared in the methods that have both. The methods disagree on it if two put it in opposite orders, each by more than any stated margin, and it's otherwise too close to tell if one is within that margin. Signs are counted likewise. A percentage is null where the mean size is within the margin. Agreement between methods doesn't show that they're right.", "quantities": [{"quantity": "the free-energy barrier at 25 °C, in kJ/mol, as the largest rise from the separate reactants, their complex or an intermediate", "methods_and_checks": ["Each cluster is a free molecule, whose name gives the bond that breaks after a dash, or as atoms 1 and 2 of its SMILES, and one step's rate isn't a film's etch rate. The functionals' values are def2-TZVPD single points by PySCF 2.15.1, in SMD water unless another continuum is named, on B3LYP-D4's structures, which a learned potential proposed, and with B3LYP-D4's vibrations. Any CCSD(T) is Psi4 1.11's DLPNO, with MP2's correction to the basis limit and ωB97M-V's solvation. The separate reactants are the cluster alone, and the etchant with its waters, each at 1 mol/L but for water, which is pure. Every method's barrier is along the path whose top is the lowest found by ωB97M-V, though it may start from a minimum beside that path, and every method's highest free energy is on that same path, which needn't be the lowest by the other methods. These calculations missed their check against measurements. ωB97M-V's barriers are 13 kJ/mol (17%) off on average for molecules in water, and order 49 of 53 clearly different pairs rightly, but its differences are about as far off as the measured ones are large. Against films' etch rates it's 27 kJ/mol (30%) off for Si, Ge and their compounds, and 44 (54%) too low for metals' oxides. It orders only 24 of 35 clear pairs of films rightly, and wrongly makes nitride faster than silica in dilute HF, and Ge slower than Si in H₂O₂.", "In our oxidations by peroxides, ωB97M-V is on average 14 kJ/mol (about 12% of the barrier) above CCSD(T) at 100 highest saddles whose O–O is over 1.7 Å, by up to 49, but on average level with it at 292 shorter ones. So a barrier with a long O–O is probably too high, and its choice between two mechanisms with unlike O–O lengths is unreliable.", "The products' complex is the lowest oxidised form that was found, which may lie further steps beyond the last saddle.", "The etchant's parts start together, and the cost of bringing them together from a dilute bath is left out."], "members": [{"member": "SiH(SiH₃)₂–SiH₃", "note": "Oxidation in one step. Its zero leaves out the coming together of HSO₅⁻ and H₃O⁺ from a dilute bath, whose free energy is +20 kJ/mol by ωB97M-V at 1 mol/L, from three waters round each.", "ωB97M-V": 136.0, "PBE0-D3(BJ)": 114.6, "r²SCAN-D4": 81.7, "LC-ωPBE-D3(BJ)": 155.6, "ωB97M-V in C-PCM": 143.9}, {"member": "SiH(OSiH₃)(SiH₃)–SiH₃", "note": "Oxidation in several steps. Its zero leaves out the coming together of HSO₅⁻ and H₃O⁺ from a dilute bath, whose free energy is +20 kJ/mol by ωB97M-V at 1 mol/L, from three waters round each.", "ωB97M-V": 108.9, "PBE0-D3(BJ)": 103.6, "LC-ωPBE-D3(BJ)": 121.6, "ωB97M-V in C-PCM": 108.8}, {"member": "SiH(OSiH₃)₂–SiH₃", "note": "Oxidation in one step. Its zero leaves out the coming together of HSO₅⁻ and H₃O⁺ from a dilute bath, whose free energy is +20 kJ/mol by ωB97M-V at 1 mol/L, from three waters round each.", "ωB97M-V": 96.5, "PBE0-D3(BJ)": 94.4, "r²SCAN-D4": 82.4, "LC-ωPBE-D3(BJ)": 96.2, "ωB97M-V in C-PCM": 102.4}]}, {"quantity": "the path's highest free energy above the separate reactants at 25 °C, in kJ/mol", "methods_and_checks": ["Each cluster is a free molecule, whose name gives the bond that breaks after a dash, or as atoms 1 and 2 of its SMILES, and one step's rate isn't a film's etch rate. The functionals' values are def2-TZVPD single points by PySCF 2.15.1, in SMD water unless another continuum is named, on B3LYP-D4's structures, which a learned potential proposed, and with B3LYP-D4's vibrations. Any CCSD(T) is Psi4 1.11's DLPNO, with MP2's correction to the basis limit and ωB97M-V's solvation. The separate reactants are the cluster alone, and the etchant with its waters, each at 1 mol/L but for water, which is pure. Every method's barrier is along the path whose top is the lowest found by ωB97M-V, though it may start from a minimum beside that path, and every method's highest free energy is on that same path, which needn't be the lowest by the other methods. These calculations missed their check against measurements. ωB97M-V's barriers are 13 kJ/mol (17%) off on average for molecules in water, and order 49 of 53 clearly different pairs rightly, but its differences are about as far off as the measured ones are large. Against films' etch rates it's 27 kJ/mol (30%) off for Si, Ge and their compounds, and 44 (54%) too low for metals' oxides. It orders only 24 of 35 clear pairs of films rightly, and wrongly makes nitride faster than silica in dilute HF, and Ge slower than Si in H₂O₂.", "In our oxidations by peroxides, ωB97M-V is on average 14 kJ/mol (about 12% of the barrier) above CCSD(T) at 100 highest saddles whose O–O is over 1.7 Å, by up to 49, but on average level with it at 292 shorter ones. So a barrier with a long O–O is probably too high, and its choice between two mechanisms with unlike O–O lengths is unreliable.", "The products' complex is the lowest oxidised form that was found, which may lie further steps beyond the last saddle.", "The etchant's parts start together, and the cost of bringing them together from a dilute bath is left out."], "members": [{"member": "SiH(SiH₃)₂–SiH₃", "ωB97M-V": 136.0, "PBE0-D3(BJ)": 114.6, "r²SCAN-D4": 81.7, "LC-ωPBE-D3(BJ)": 155.6, "ωB97M-V in C-PCM": 143.9}, {"member": "SiH(OSiH₃)(SiH₃)–SiH₃", "ωB97M-V": 108.9, "PBE0-D3(BJ)": 103.6, "LC-ωPBE-D3(BJ)": 121.6, "ωB97M-V in C-PCM": 108.8}, {"member": "SiH(OSiH₃)₂–SiH₃", "ωB97M-V": 96.5, "PBE0-D3(BJ)": 94.4, "r²SCAN-D4": 82.4, "LC-ωPBE-D3(BJ)": 96.2, "ωB97M-V in C-PCM": 102.4}]}, {"quantity": "the free energy of the whole reaction with the neutral reagent, between separate molecules with no explicit water at 25 °C, in kJ/mol", "methods_and_checks": ["Each cluster is a free molecule, whose name gives the bond that breaks after a dash, or as atoms 1 and 2 of its SMILES, and one step's rate isn't a film's etch rate. The functionals' values are def2-TZVPD single points by PySCF 2.15.1, in SMD water unless another continuum is named, on B3LYP-D4's structures, which a learned potential proposed, and with B3LYP-D4's vibrations. Any CCSD(T) is Psi4 1.11's DLPNO, with MP2's correction to the basis limit and ωB97M-V's solvation. The separate reactants are the cluster alone, and the etchant with its waters, each at 1 mol/L but for water, which is pure.", "Against eight measured equilibria, ωB97M-V's net reactions are 28 kJ/mol (109%) too favourable for the four in which HF replaces a borate's OH, and 6 (47%) off on average for the rest."], "members": [{"member": "SiH(SiH₃)₂–SiH₃", "ωB97M-V": -500.1, "PBE0-D3(BJ)": -473.7, "r²SCAN-D4": -479.2, "LC-ωPBE-D3(BJ)": -492.9, "CCSD(T)": -505.6, "ωB97M-V in C-PCM": -501.2}, {"member": "SiH(OSiH₃)(SiH₃)–SiH₃", "ωB97M-V": -550.3, "PBE0-D3(BJ)": -523.1, "r²SCAN-D4": -529.8, "LC-ωPBE-D3(BJ)": -542.6, "CCSD(T)": -557.0, "ωB97M-V in C-PCM": -551.5}, {"member": "SiH(OSiH₃)₂–SiH₃", "ωB97M-V": -574.6, "PBE0-D3(BJ)": -547.7, "r²SCAN-D4": -555.4, "LC-ωPBE-D3(BJ)": -566.0, "CCSD(T)": -581.8, "ωB97M-V in C-PCM": -575.1}], "agreement": {"margin": 4.0, "all methods": {"on_each_member's_sign": {"agree": 3, "disagree": 0}, "on_each_pair's_order": {"agree": 3, "disagree": 0}}, "PBE0-D3(BJ) against ωB97M-V": {"on_each_member's_sign": {"agree": 3, "disagree": 0}, "on_each_pair's_order": {"agree": 3, "disagree": 0}, "mean_difference": 26.8, "mean_absolute_difference_as_percent_of_the_mean_size": 5.0, "mean_absolute_difference_in_changes_between_members_as_percent_of_their_mean_size": 1.1}, "r²SCAN-D4 against ωB97M-V": {"on_each_member's_sign": {"agree": 3, "disagree": 0}, "on_each_pair's_order": {"agree": 3, "disagree": 0}, "mean_difference": 20.2, "mean_absolute_difference_as_percent_of_the_mean_size": 3.7, "mean_absolute_difference_in_changes_between_members_as_percent_of_their_mean_size": 2.3}, "LC-ωPBE-D3(BJ) against ωB97M-V": {"on_each_member's_sign": {"agree": 3, "disagree": 0}, "on_each_pair's_order": {"agree": 3, "disagree": 0}, "mean_difference": 7.83, "mean_absolute_difference_as_percent_of_the_mean_size": 1.4, "mean_absolute_difference_in_changes_between_members_as_percent_of_their_mean_size": 1.9}, "CCSD(T) against ωB97M-V": {"on_each_member's_sign": {"agree": 3, "disagree": 0}, "on_each_pair's_order": {"agree": 3, "disagree": 0}, "mean_difference": -6.47, "mean_absolute_difference_as_percent_of_the_mean_size": 1.2, "mean_absolute_difference_in_changes_between_members_as_percent_of_their_mean_size": 2.3}, "ωB97M-V in C-PCM against ωB97M-V": {"on_each_member's_sign": {"agree": 3, "disagree": 0}, "on_each_pair's_order": {"agree": 3, "disagree": 0}, "mean_difference": -0.933, "mean_absolute_difference_as_percent_of_the_mean_size": 0.2, "mean_absolute_difference_in_changes_between_members_as_percent_of_their_mean_size": 0.9}}}]}